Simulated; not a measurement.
{"formula": "La3InO", "space_group": "Pm-3m", "property": "orbital make-up of the electronic states", "method": {"name": "r²SCAN+rVV10, with Löwdin's projections of the states", "program": "our DFT code", "known_error": "In our tests on 61 crystals, our DFT code and VASP agreed within 0.05 eV on a centre and 1 point on a share nine times in ten, but another choice of orbitals often changes a share by 10 to 60% of itself, and typically moves a centre by 0.1 eV, or by 0.3 for an early metal's d and 0.7 for a metal's p."}, "notes": ["Our DFT code projects the states on free atoms' orbitals, made orthogonal by Löwdin's method, and our own script averages over energy, so counts and shares are approximate.", "A shell's centre is the mean energy of the middle 80% of its filled states, over all its element's atoms, and its marks are the means around their 10% and 90% points. Its count includes its share of the bonds, so a formally empty shell has one too.", "What a shell has below the lowest energy that is counted, as in the 2s bands of N, O and F, is left out, so its count can be short.", "Energies are from the Fermi level, and states are counted down to −12 eV, or −17 for In 5s. A shell may have gaps between its marks, so its centre is a mean and needn't be a level. Weight in a distant band can pull a mark far out, and the centre too.", "Densities of states are of both spins, and are converged to about 5%, except beside narrow peaks and in dips. Those at the Fermi level are averaged over about 0.1 eV, so beside a steep edge they take in its tail.", "The rest of the states lies in shells that aren't named, such as most elements' outer s, or in no orbital, as between the atoms. Most metals' empty p shells aren't projected on, so their neighbours' counts and shares take in part of that weight.", "The d shell of La is wide enough to take in part of the neighbours' states, so its weight in the filled states and at the Fermi level can be too high.", "The f shell of La is empty in the free atom, so its count is mixed in from other states, and its weight in the filled states and at the Fermi level depends much on the projection.", "These states are calculated without spin–orbit coupling, which would split In 5p."], "values": {"filled_shells": {"La 5d": {"electrons_per_atom": 2.0, "centre_eV": -1.86, "lower_mark_eV": -5.8, "upper_mark_eV": -0.3}, "La 4f": {"electrons_per_atom": 0.1, "centre_eV": -2.29, "lower_mark_eV": -5.6, "upper_mark_eV": -0.2}, "In 5s": {"electrons_per_atom": 1.2, "centre_eV": -5.41, "lower_mark_eV": -5.8, "upper_mark_eV": -4.8}, "In 5p": {"electrons_per_atom": 2.2, "centre_eV": -1.46, "lower_mark_eV": -2.2, "upper_mark_eV": -0.7}, "O 2p": {"electrons_per_atom": 4.7, "centre_eV": -5.49, "lower_mark_eV": -6.3, "upper_mark_eV": -4.7}}, "states_at_the_fermi_level_per_eV_per_atom": 0.52, "mean_states_per_eV_per_atom_in_ranges_from_the_fermi_level": {"−1.5 to 0 eV": 0.7, "−0.3 to 0 eV": 0.44, "0 to 0.3 eV": 0.82, "0 to 1.5 eV": 1.16}, "shares_at_the_fermi_level_percent": {"La 5d": 79, "La 4f": 12, "In 5p": 3, "O 2p": 1, "the rest": 4}, "states_at_the_fermi_level_per_eV_per_atom_of_its_element": {"La 5d": 0.68, "La 4f": 0.1, "In 5s": 0.005, "In 5p": 0.084, "O 2p": 0.029}}, "structure": {"cell": {"a": 5.062}, "sites": [["La", "3c", 0, 0.5, 0.5], ["In", "1a", 0, 0, 0], ["O", "1b", 0.5, 0.5, 0.5]], "relaxed_in": "r²SCAN+rVV10", "starting_structure": "a calculated one from the Alexandria database"}, "ground_state": {"method": "r²SCAN+rVV10", "program": "our DFT code", "energy_above_hull_meV_per_atom": 0, "magnetic_order": "none"}, "notes_on_the_results": {"notes": ["Within 1.5 eV of the Fermi level the density of states, per eV and atom and averaged over about 0.1 eV, is highest (1.70) at +0.95 eV. Within 1.5 eV of the Fermi level it is lowest (0.43) at −0.15 eV."]}, "run_times": {"this_property": ["Our DFT code, r²SCAN+rVV10 single point with density of states (5 atoms, 7×7×7 k-mesh, 13×13×13 k-mesh for the density of states): 17 s on 4 vCPUs (Intel Xeon)."]}}